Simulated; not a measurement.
{"formula": "Tl2Te3", "space_group": "Cc", "property": "formation and cohesive energy", "units": {"formation energy": "eV per atom", "cohesive energy": "eV per atom"}, "notes": ["These energies are for 0 K, without zero-point motion, and without spin–orbit coupling unless their method names it.", "The starting structure is a calculated one from the Materials Project, with 10 atoms in the primitive cell.", "A method without structure_from relaxed the crystal itself. Its time sums all of its runs on this crystal, with any search of magnetic orders. A method with structure_from starts from that ground state, whose runs its time leaves out, and so does one with relaxed_again_from, which then relaxes the crystal by its own method. Runs on elements and free atoms, which many crystals share, are mostly left out too. Machines differ, so like runs' times can differ severalfold. K-points are counted before symmetry."], "calculated": {"the local density approximation": [{"method": "LDA", "program": "our DFT code", "notes": ["Its PAW files were made for PBE, and in tests two programs' LDA formation energies typically differed by 0.01 eV per atom, and by 0.02 in oxides."], "values": {"formation energy": -0.091}, "vCPU_hours": 0.37, "longest_run": "Our DFT code, LDA relaxation (10 atoms, 63 k-points, 12 steps): 48 s on 4 vCPUs (AMD EPYC)"}], "GGAs": [{"method": "AM05", "program": "VASP 6.6.1", "values": {"formation energy": -0.134}}, {"method": "BLYP", "program": "our DFT code", "caution": "Some of these results are doubtful; see the notes after them.", "values": {"formation energy": -0.218}, "vCPU_hours": 0.5, "longest_run": "Our DFT code, BLYP relaxation (10 atoms, 63 k-points, 19 steps): 2.0 min on 4 vCPUs (AMD EPYC)", "notes_on_the_results": {"notes": ["Its relaxation moved far from the starting structure, so its bonding may differ from the real crystal's."]}}, {"method": "PBE", "program": "VASP 6.6.1", "values": {"formation energy": -0.168}}, {"method": "PBE", "program": "our DFT code", "values": {"formation energy": -0.167}, "vCPU_hours": 0.35, "longest_run": "Our DFT code, PBE relaxation (10 atoms, 63 k-points, 12 steps): 62 s on 4 vCPUs (AMD EPYC)"}, {"method": "PBEsol", "program": "our DFT code", "values": {"formation energy": -0.116}, "vCPU_hours": 0.29, "longest_run": "Our DFT code, PBEsol relaxation (10 atoms, 63 k-points, 12 steps): 51 s on 4 vCPUs (AMD EPYC)"}, {"method": "PBEsol", "program": "VASP 6.6.1", "values": {"formation energy": -0.116}}, {"method": "revPBE", "program": "our DFT code", "values": {"formation energy": -0.201}, "vCPU_hours": 0.28, "longest_run": "Our DFT code, revPBE relaxation (10 atoms, 63 k-points, 16 steps): 88 s on 4 vCPUs (AMD EPYC)"}, {"method": "RPBE", "program": "our DFT code", "caution": "Some of these results are doubtful; see the notes after them.", "values": {"formation energy": -0.201}, "vCPU_hours": 0.38, "longest_run": "Our DFT code, RPBE relaxation (10 atoms, 63 k-points, 14 steps): 70 s on 4 vCPUs (AMD EPYC)", "notes_on_the_results": {"notes": ["Its relaxation moved far from the starting structure, so its bonding may differ from the real crystal's."]}}], "GGAs with dispersion forces": [{"method": "BEEF-vdW", "program": "VASP 6.6.1", "values": {"formation energy": -0.186}}, {"method": "optB86b-vdW", "program": "VASP 6.6.1", "values": {"formation energy": -0.14}}, {"method": "optB88-vdW", "program": "VASP 6.6.1", "values": {"formation energy": -0.156}}, {"method": "PBE+D3", "program": "our DFT code", "caution": "Some of these results are doubtful; see the notes after them.", "values": {"formation energy": -0.171}, "vCPU_hours": 0.58, "longest_run": "Our DFT code, PBE+D3 relaxation (10 atoms, 63 k-points, 21 steps): 84 s on 4 vCPUs (AMD EPYC)", "notes_on_the_results": {"notes": ["Its relaxed structure has space group Immm.", "D3's coefficients change steeply with this crystal's size, which may have given it a false cell, energy, modulus or magnetic order."]}}, {"method": "rev-vdW-DF2", "program": "VASP 6.6.1", "values": {"formation energy": -0.141}}, {"method": "revPBE+D3", "program": "our DFT code", "caution": "Some of these results are doubtful; see the notes after them.", "values": {"formation energy": -0.176}, "vCPU_hours": 0.52, "longest_run": "Our DFT code, revPBE+D3 relaxation (10 atoms, 63 k-points, 19 steps): 72 s on 4 vCPUs (AMD EPYC)", "notes_on_the_results": {"notes": ["Its relaxed structure has space group Immm.", "D3's coefficients change steeply with this crystal's size, which may have given it a false cell, energy, modulus or magnetic order."]}}, {"method": "rVV10", "program": "VASP 6.6.1", "values": {"formation energy": -0.137}}, {"method": "vdW-DF-cx", "program": "VASP 6.6.1", "values": {"formation energy": -0.125}}, {"method": "vdW-DF2", "program": "VASP 6.6.1", "values": {"formation energy": -0.204}}, {"method": "vdW-DF3-opt2", "program": "VASP 6.6.1", "values": {"formation energy": -0.135}}], "meta-GGAs": [{"method": "LAK", "program": "VASP 6.6.1", "values": {"formation energy": -0.234}}, {"method": "MS2", "program": "VASP 6.6.1", "values": {"formation energy": -0.137}}, {"method": "OFR2", "program": "VASP 6.6.1", "notes": ["In our tests this functional took one or more elements, which it isn't run on, to energies that seem too low by over 0.1 eV per atom. A compound could do the same."], "values": {"formation energy": -0.169}}, {"method": "revTPSS", "program": "VASP 6.6.1", "notes": ["In our tests this functional took one or more elements, which it isn't run on, to energies that seem too low by over 0.1 eV per atom. A compound could do the same."], "values": {"formation energy": -0.152}}, {"method": "r²SCAN", "program": "our DFT code", "values": {"formation energy": -0.202, "cohesive energy": 2.4}, "vCPU_hours": 0.46, "longest_run": "Our DFT code, r²SCAN relaxation (10 atoms, 63 k-points, 11 steps): 46 s on 16 vCPUs (Intel Xeon)"}, {"method": "r²SCAN", "program": "VASP 6.6.1", "values": {"formation energy": -0.205, "cohesive energy": 2.4}}, {"method": "r²SCAN", "program": "ABINIT 10.8.3", "values": {"formation energy": -0.21}}, {"method": "r²SCAN+D3", "program": "our DFT code", "caution": "Some of these results are doubtful; see the notes after them.", "values": {"formation energy": -0.188}, "vCPU_hours": 0.86, "longest_run": "Our DFT code, r²SCAN+D3 single point with band energies (10 atoms, 60 k-points, bands at 115 k-points): 41 s on 16 vCPUs (Intel Xeon)", "notes_on_the_results": {"notes": ["D3's coefficients change steeply with this crystal's size, which may have given it a false cell, energy, modulus or magnetic order."]}}, {"method": "r²SCAN+D4", "program": "our DFT code", "values": {"formation energy": -0.201}, "vCPU_hours": 0.44, "longest_run": "Our DFT code, r²SCAN+D4 relaxation (10 atoms, 63 k-points, 12 steps): 35 s on 16 vCPUs (Intel Xeon)"}, {"method": "r²SCAN+rVV10", "program": "our DFT code", "values": {"formation energy": -0.18, "cohesive energy": 2.62}, "vCPU_hours": 0.46, "longest_run": "Our DFT code, r²SCAN+rVV10 single point with band energies (10 atoms, 60 k-points, bands at 115 k-points): 71 s on 4 vCPUs (Intel Xeon 6975P-C)"}, {"method": "r²SCAN-L", "program": "VASP 6.6.1", "notes": ["In our tests this functional took one or more elements, which it isn't run on, to energies that seem too low by over 0.1 eV per atom. A compound could do the same."], "values": {"formation energy": -0.221}}, {"method": "SCAN", "program": "VASP 6.6.1", "values": {"formation energy": -0.166}}, {"method": "r²SCAN+rVV10, corrected for spin–orbit coupling", "program": "our DFT code", "structure_from": "r²SCAN+rVV10", "spin_orbit_shift_from": {"formation energy": "r²SCAN+rVV10+SOC in our DFT code"}, "values": {"formation energy": -0.132}, "vCPU_hours": 0.083, "H100_GPU_hours": 0.001, "longest_run": "Our DFT code, r²SCAN+rVV10+SOC single point with band energies (10 atoms, 32 k-points, bands at 15 k-points): 75 s on 4 vCPUs (Intel Xeon 6975P-C)"}, {"method": "r²SCAN, corrected for spin–orbit coupling", "program": "our DFT code", "structure_from": "r²SCAN", "spin_orbit_shift_from": {"formation energy": "r²SCAN+SOC in our DFT code"}, "values": {"formation energy": -0.152}, "vCPU_hours": 0.33, "longest_run": "Our DFT code, r²SCAN+SOC single point with band energies (10 atoms, 32 k-points, bands at 15 k-points): 44 s on 16 vCPUs (Intel Xeon)"}], "hybrid functionals": [{"method": "B3LYP", "program": "our DFT code", "caution": "Some of these results are doubtful; see the notes after them.", "values": {"formation energy": -0.244}, "vCPU_hours": 2.4, "longest_run": "Our DFT code, B3LYP relaxation (10 atoms, 30 k-points, 14 steps): 3.0 min on 16 vCPUs (AMD EPYC)", "notes_on_the_results": {"notes": ["Its relaxation moved far from the starting structure, so its bonding may differ from the real crystal's."]}}, {"method": "HSE06", "program": "our DFT code", "values": {"formation energy": -0.195}, "vCPU_hours": 1.8, "longest_run": "Our DFT code, HSE06 single point with band energies (10 atoms, 48 k-points, bands at 6 k-points): 2.6 min on 16 vCPUs (Intel Xeon)"}, {"method": "HSE06", "program": "VASP 6.6.1", "values": {"formation energy": -0.206}}, {"method": "HSE06+D3", "program": "our DFT code", "values": {"formation energy": -0.141}, "vCPU_hours": 1.3, "longest_run": "Our DFT code, HSE06+D3 relaxation (10 atoms, 30 k-points, 8 steps): 2.3 min on 16 vCPUs (Intel Xeon)"}, {"method": "HSEsol", "program": "our DFT code", "values": {"formation energy": -0.156}, "vCPU_hours": 5.5, "longest_run": "Our DFT code, HSEsol relaxation (10 atoms, 30 k-points, 8 steps): 13 min on 16 vCPUs (AMD EPYC)"}, {"method": "PBE0", "program": "our DFT code", "values": {"formation energy": -0.206}, "vCPU_hours": 2.5, "longest_run": "Our DFT code, PBE0 relaxation (10 atoms, 30 k-points, 7 steps): 4.0 min on 16 vCPUs (Intel Xeon)"}, {"method": "r²SCAN0", "program": "our DFT code", "values": {"formation energy": -0.231}, "vCPU_hours": 1.7, "longest_run": "Our DFT code, r²SCAN0 relaxation (10 atoms, 30 k-points, 9 steps): 1.9 min on 16 vCPUs (AMD EPYC)"}, {"method": "r²SCANh", "program": "our DFT code", "values": {"formation energy": -0.215}, "vCPU_hours": 1.2, "longest_run": "Our DFT code, r²SCANh relaxation (10 atoms, 30 k-points, 10 steps): 90 s on 16 vCPUs (AMD EPYC)"}, {"method": "HSE06, corrected for spin–orbit coupling", "program": "our DFT code", "structure_from": "HSE06", "spin_orbit_shift_from": {"formation energy": "r²SCAN+SOC in our DFT code"}, "values": {"formation energy": -0.144}, "vCPU_hours": 1.5, "longest_run": "Our DFT code, HSE06+SOC single point with band energies (10 atoms, 12 k-points, bands at 5 k-points): 2.3 min on 32 vCPUs (AMD EPYC)"}]}}